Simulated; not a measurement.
{"formula": "SrCu2O3", "space_group": "Cmmm", "property": "electric field gradients and quadrupole couplings", "method": {"name": "r²SCAN", "program": "dft", "known_error": "In our tests on 74 crystals, none a known magnet or with a U, 83 quadrupole couplings lay typically 10% from the measured ones, but small ones can be far off, and in four salts with nearly degenerate d orbitals Fe's Mössbauer splittings were mostly 1.6 to 3 times too large."}, "notes": ["The gradients are for atoms at rest. Vzz is the tensor's principal value of largest size. A coupling is the size of eQVzz/h, for the isotope's tabulated quadrupole moment Q (Stone, IAEA, INDC(NDS)-0833, 2021). A site's number counts its element's sites in the structure's order.", "The gradients are those of the magnetic state, whose order, uneven filling of the orbitals or slight distortion can give a site a gradient or an asymmetry that the structure's symmetry forbids. Where it makes a site's atoms differ, the largest is given. An NQR line leaves out the hyperfine field of that order, which would split it.", "The remaining notes are on the crystal's structure and ground state.", "The measured crystal that matches it was made under high pressure, and may be only metastable at normal pressure.", "r²SCAN can choose the wrong magnetic order, or give one to a crystal that really has none."], "caution": "Some of these results are doubtful; see the notes after them.", "values": {"sites": {"Sr": {"Vzz_1e21_V_per_m2": -4.66, "asymmetry": 0.01, "isotope": "87Sr", "quadrupole_coupling_size_MHz": 34.4, "highest_NQR_line_MHz": 5.73}, "Cu": {"Vzz_1e21_V_per_m2": 2.55, "asymmetry": 0.6, "Vzz_axis": "along a (towards a neighbouring O)", "isotope": "63Cu", "quadrupole_coupling_size_MHz": 13.6, "highest_NQR_line_MHz": 7.17}, "O1": {"Vzz_1e21_V_per_m2": 11.0, "asymmetry": 0.47, "isotope": "17O", "quadrupole_coupling_size_MHz": 6.8, "highest_NQR_line_MHz": 1.96}, "O2": {"Vzz_1e21_V_per_m2": 7.89, "asymmetry": 0.98, "isotope": "17O", "quadrupole_coupling_size_MHz": 4.89, "highest_NQR_line_MHz": 1.3}}}, "structure": {"cell": {"a": 3.92, "b": 11.526, "c": 3.504}, "sites": [["Sr", "2a", 0, 0, 0], ["Cu", "4j", 0, 0.3347, 0.5], ["O", "2c", 0.5, 0, 0.5], ["O", "4j", 0, 0.1703, 0.5]], "relaxed_in": "r²SCAN", "starting_structure": "a calculated one from the Materials Project"}, "ground_state": {"method": "r²SCAN", "program": "dft", "energy_above_hull_meV_per_atom": 8, "magnetic_order": "antiferromagnetic"}, "notes_on_the_results": {"notes": ["By Löwdin's projections, Cu's d orbitals hold 9.33 electrons, and dxy + dx²−y² − (dxz + dyz)/2 − dz² is +0.21, with z along the axis of Vzz. These counts move charge from anions to cations, so they compare only between sites with like neighbours, and to about 0.03 electron. A positive imbalance makes Vzz more positive, but uneven p orbitals, which aren't counted, often outweigh it.", "Where the asymmetry is near 1, Vzz's sign and axis say little.", "The remaining notes are on the crystal's structure and ground state.", "The crystal's relaxation began in space group Pmmn with 12 atoms in the primitive cell, and ended within 0.03 Å of the higher symmetry of space group Cmmm.", "Without a U, the gap in r²SCAN of a compound with moments on an open d shell can be several times too narrow."]}, "run_times": {"this_property": ["r²SCAN single point with electric field gradients (24 atoms, 112 k-points, spin-polarised): 16 s on 16 vCPUs (AMD EPYC).", "r²SCAN single point (24 atoms, 112 k-points, spin-polarised): 22 s on 16 vCPUs (AMD EPYC).", "Together these used 10 vCPU-minutes."]}}